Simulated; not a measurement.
{"formula": "Sc2Si2O7", "space_group": "Fd-3m", "property": "vacancy", "of": {"defect": "Si vacancy", "charge": 0}, "method": {"name": "r²SCAN supercell, relaxed in a fixed cell", "program": "dft", "known_error": "In 25 pure metals the vacancy's energy was 0.3 eV from the measured one on average and up to 1.1 eV off, and five vacancies other than O's in compounds with a gap were 0.2 to 1.1 eV too low; no alloy or metallic compound was checked, and of magnetic compounds only two oxides, whose O vacancies were 0.3 and 0.9 eV too high."}, "notes": ["It is in a supercell of 132 atoms that repeats every 11.4 Å.", "In the compound the chemical potential of Si is at most its element's, and wherever it is lower, the vacancy costs less by as much.", "Only the neutral defect was calculated, though in a crystal with a gap a charged one may cost less.", "The remaining notes are on the crystal's structure and ground state.", "The measured crystal that matches it was made under high pressure, and may be only metastable at normal pressure.", "A real form can lie above another if it is made at high pressure or temperature. DFT can also misrank two forms, as r²SCAN puts rutile above anatase, and hcp Co above bcc.", "The gap in r²SCAN is typically 20 to 30% too narrow, by our tests."], "caution": "The crystal's structure or ground state is in some doubt; see the notes after the results.", "values": {"formation_energy_with_its_atom_put_in_its_element_eV": 13.89, "the_same_with_no_atom_moved_eV": 16.82, "element_as": "Si (space group Fd-3m)", "change_of_net_moment_muB": 0.0}, "structure": {"origin_choice": 2, "cell": {"a": 9.286}, "sites": [["Sc", "16c", 0, 0, 0], ["Si", "16d", 0.5, 0.5, 0.5], ["O", "8a", 0.125, 0.125, 0.125], ["O", "48f", 0.4261, 0.125, 0.125]], "relaxed_in": "r²SCAN", "starting_structure": "a measured one from the Crystallography Open Database"}, "ground_state": {"method": "r²SCAN", "program": "dft", "energy_above_hull_meV_per_atom": 68, "magnetic_order": "none"}, "notes_on_the_results": {"notes": ["Relaxing moves the nearest atoms: 6 O by between 0.97 Å inwards and 0.24 Å outwards. That counts only the distance from the site, and the whole move is up to 1.53 Å. The distances that shorten by 0.4 Å or more, to under 3.6 Å, are 2 O–O from 2.61 to 1.43 Å, 2 O–Sc from 4.75 to 3.34 Å, 2 O–Si from 3.43 to 2.73 Å, 1 O–O from 3.56 to 2.48 Å, 1 O–O from 3.69 to 2.81 Å, 2 O–O from 4.02 to 3.57 Å and 1 more, which may include new bonds.", "The crystal's gap in r²SCAN is 4.32 eV, and the vacancy leaves no level deep in it, and no free electrons or holes. Its empty levels lie down to about 0.1 eV under the conduction band, and its filled levels lie up to about 0.2 eV above the valence band.", "A learned potential (PET-OMat) gave DFT its first guess. It also pushed the atoms around this vacancy to look for other minima, and the lowest that it reached in that way led DFT to the form that counts. Such a search can miss a still lower one. Five further starting structures for DFT had a new bond or two between the vacancy's anions. Those gave no clearly lower form. The potential also relaxed nearby atoms of other elements into the empty site. Only its lowest result was a further starting structure for DFT, with one Sc moved in from 4.6 Å away, though the nearest Sc lies at 3.3 Å. That gave no clearly lower form. No run began with a new bond between the anions around the site that the Sc left, which might lower the form with the moved Sc. Also relaxed: the same site from a starting structure with bonded anions, 0.46 eV higher (its largest move is O's 1.45 Å, its shortest new contact is O–O at 1.43 Å and its highest filled level lies about 0.6 eV above the valence band); the same site from a starting structure with another element's atom in the empty site, 1.34 eV higher (its largest move is Sc's 4.67 Å and its shortest new contact is O–Sc at 2.00 Å); the same site from its first guess, 1.54 eV higher (its largest move is O's 0.26 Å); the same site from a starting structure with bonded anions, 1.58 eV higher; the same site from a starting structure with bonded anions, 1.83 eV higher.", "The remaining notes are on the crystal's structure and ground state.", "The crystal lies 68 meV per atom above another structure of this formula, a measured one (COD 1528085) in space group C2/m."]}, "run_times": {"this_property": ["The learned potential PET-OMat, relaxations of a supercell with a vacancy (131 atoms, 1 defect position): 2.4 min on 16 vCPUs (AMD EPYC).", "r²SCAN relaxation in a fixed cell, 12 runs (5 k-points): from 30 s (131 atoms, 5 steps) to 7.4 min (131 atoms, spin-polarised, 13 steps) on 16 vCPUs, summing to 27 min.", "r²SCAN single point, 19 runs: from 20 s (131 atoms, 5 k-points) to 82 s (131 atoms, 18 k-points) on 16 vCPUs (AMD EPYC), summing to 16 min.", "r²SCAN single point, 6 runs: from 9 s (22 atoms, 30 k-points) to 7.2 min (131 atoms, 5 k-points, spin-polarised) on 4 vCPUs, summing to 22 min.", "Together these used 13 vCPU-hours.", "Its runs, timed or not, include those on the perfect crystal, but not any shared ones behind its element's energy.", "Besides those, the learned potential PET-OMat, relaxations with an atom of another element moved into the empty site: 21 min on 16 vCPUs (AMD EPYC), for 64 vacancies at once."]}}